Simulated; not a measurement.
{"formula": "CeRu2CP", "space_group": "Cmcm", "property": "Bader charges", "method": {"name": "r²SCAN, with Bader's analysis of the density", "program": "our DFT code", "known_error": "In our tests on over 100 crystals, our DFT code's and VASP's mean charges of an element differed by 0.01 e in the median, and by about 0.3 e at most, in perchlorates, where our DFT code's match a calculation with all the electrons."}, "notes": ["A Bader charge is not an oxidation state: in a salt it's usually smaller, and in an alloy it also counts how the atoms share the space.", "Our own script averages the atoms' charges, and gives any maximum of the density on a bond between two like atoms of a non-metal or metalloid to those atoms.", "Electrons between the atoms, as in an electride, count as an atom's unless the density has a maximum there.", "The remaining notes are on the crystal's structure and ground state.", "r²SCAN leaves the 4f electron of trivalent Ce at the Fermi level, which can make an insulator a metal. A partly filled 4f shell has several states in r²SCAN, and a calculation can end in one that is up to 0.1 eV per atom above the lowest.", "r²SCAN can give a metal moments that are too large, or that the real one lacks, and can choose the wrong order."], "caution": "The crystal's structure or ground state is in some doubt; see the notes after the results.", "structure": {"cell": {"a": 3.876, "b": 11.026, "c": 7.073}, "sites": [["Ce", "4c", 0, 0.4509, 0.25], ["Ru", "8f", 0, 0.1662, 0.0534], ["C", "4a", 0, 0, 0], ["P", "4c", 0, 0.7281, 0.25]], "relaxed_in": "r²SCAN", "starting_structure": "a calculated one from the Materials Project"}, "values": {"mean_charges_e": {"Ce": 1.65, "Ru": 0.03, "C": -1.11, "P": -0.61}, "mean_basin_volumes_Å3": {"Ce": 17.9, "Ru": 15.5, "C": 11.2, "P": 15.3}}, "ground_state": {"method": "r²SCAN", "program": "our DFT code", "energy_above_hull_meV_per_atom": 0, "magnetic_order": "antiferromagnetic", "kind_of_order_is_decided_in_this_method": false}, "notes_on_the_results": {"notes": ["The remaining notes are on the crystal's structure and ground state.", "The magnetic order is undecided, since the lowest states are too close to rank with confidence."]}, "run_times": {"this_property": ["Our DFT code, r²SCAN single point with Bader charges (20 atoms, 378 k-points, spin-polarised): 2.9 min on 16 vCPUs (AMD EPYC)."]}}